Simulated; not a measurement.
{"formula": "Ba2NH", "space_group": "R-3m", "property": "point defect", "of": {"defect": "Ho on Ba's site"}, "method": {"name": "HSE06 supercell at one k-point, with the atoms held where r²SCAN left them after a search in PBEsol, and corrected for its size, with the 4f electrons of Ho held in the core, as many as Ho³⁺ has", "program": "VASP 6.6.1, with our DFT code for the band gap and the permittivities, and pydefect 0.10.1 for the correction", "known_error": "This sort of defect wasn't checked systematically, but donors' levels deeper than 0.1 eV were 0.3 eV from measured ones on average, and anion vacancies' 0.5 eV; any level at which the 4f shell of Ho gains or loses an electron is missing, and so is any charge that needs one."}, "notes": ["Charges from +1 to −1 were calculated, in a supercell of 48 atoms whose images lie 10.8 Å apart. There, at one mean-value k-point, away from Γ, VASP relaxed ten defect structures with PBEsol, and then, with r²SCAN, the best at each charge that the defect held. A relaxation stops, often at its first step in the second functional, once it is predicted to gain under 4 meV more in the first or 8 meV in the second, and that gain is counted. One that runs out of steps may have up to 50 meV left. The size correction (after Kumagai and Oba) uses a static permittivity of 15 to 105 by axis.", "Only the nearest neighbours are listed, so longer bonds may be left out.", "A shallow level's depth isn't the hybrid's own, since the model takes its mass and permittivity from the study in r²SCAN.", "The remaining notes are on the crystal's structure and ground state.", "A real form can lie above another if it is made at high pressure or temperature. DFT can also misrank two forms, as r²SCAN puts rutile above anatase, and hcp Co above bcc.", "The gap in r²SCAN is typically 20 to 30% too narrow, by our tests."], "caution": "Some of these results are doubtful; see the notes after them.", "structure": {"cell": {"a": 4.008, "c": 20.714}, "sites": [["Ba", "6c", 0, 0, 0.2609], ["N", "3a", 0, 0, 0], ["H", "3b", 0, 0, 0.5]], "relaxed_in": "r²SCAN", "starting_structure": "a measured one from the Crystallography Open Database"}, "values": {"host_band_gap_eV": 1.98, "stable_charges": [1, 0], "further_charges_may_be_stable": true, "transition_levels": [{"charges": "+1/0", "above_valence_band_eV": 1.98, "below_conduction_band_eV": 0.0, "kind": "shallow donor"}]}, "ground_state": {"method": "r²SCAN", "program": "our DFT code", "energy_above_hull_meV_per_atom": 13, "magnetic_order": "none"}, "notes_on_the_results": {"notes": ["VASP then ran HSE06 on two of the defect's structures and on the perfect cell, with the atoms held. Those are the states that were stable in r²SCAN or might become so, and the hybrid hasn't tested any other charge. The valence-band top is the perfect cell's highest level, moved by r²SCAN's step from its k-point to the true top, and the gap of 2.0 eV is HSE06's by our DFT code.", "As the Fermi level rises through the gap, the defect's charge goes from +1 to 0. (+1/0) is shallow: no deeper state of its electron was found, and a hydrogen-like model with a calculated band mass of 0.86 free-electron masses binds it by under 0.01 eV. No negative state was found to be stable in the gap.", "Counting from the valence-band top, the study from r²SCAN's energies, in the same gap, has (+1/0) shallow, under 0.01 eV from the conduction-band bottom by a hydrogen-like model.", "At a charge of +1, it has 3 N at 2.26 Å and 3 H at 2.79 to 2.84 Å, where Ba had 3 N at 2.76 Å and 3 H at 3.03 Å, and lies 0.3 Å off the site.", "In HSE06 some of the charge is in a band at a charge of 0, so that state is left out.", "The 4f electrons of Ho are held in the core, so any band edge, level or trapping that they would bring is left out. At a charge of −1 the extra electrons spread widely from each of the search's usual starting structures that settled in PBEsol, whose conduction band lies too low. So four distorted starting structures were relaxed again at a k-point where that band lies 0.23 eV higher. None gave a settled structure with those electrons localised in the gap. A DX centre isn't ruled out.", "These further numbers aren't settled. A state at a charge of 0 isn't counted, since some of the charge is in a band. If it is counted, then by HSE06's own states, at +1 and 0, (+1/0) lies 0.04 eV below the conduction-band bottom. The energy of so spread an electron depends on the cell. At its one k-point, the perfect crystal's lowest empty level lies 0.09 eV above the conduction-band bottom, and the electron gains up to 0.11 eV by exchange with itself.", "The remaining notes are on the crystal's structure and ground state.", "The crystal lies 13 meV per atom above another structure of this formula, one from OQMD in space group P-3m1."]}, "run_times": {"this_property": ["Our DFT code, r²SCAN single point, 2 runs (4 atoms): 6 s (108 k-points) and 7 s (400 k-points) on 4 vCPUs (AMD EPYC).", "Our DFT code, HSE06 single point with band energies (4 atoms, 196 k-points, bands at 5 k-points): 43 s on 16 vCPUs (AMD EPYC).", "Our DFT code, r²SCAN single point with band energies (4 atoms, 196 k-points, bands at 4 k-points): 6 s on 4 vCPUs (AMD EPYC).", "Our DFT code, r²SCAN DFPT Γ-point phonons, permittivity and Born charges with their ground state (4 atoms, 196 k-points, further k-points of its own for the field's response): 27 s on 4 vCPUs (AMD EPYC).", "Our DFT code, r²SCAN DFPT Γ-point phonons with their ground state (4 atoms, 784 k-points): 12 s on 16 vCPUs (AMD EPYC).", "pydefect, finite-size charge corrections, 10 runs: 2 to 3 s each on 4 vCPUs (AMD EPYC), summing to 21 s.", "Its runs, timed or not, include those on the perfect crystal, and the semilocal search for the defect's structures."]}}